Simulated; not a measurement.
{"formula": "La6Ru2Pd", "space_group": "C2/m", "property": "Bader charges", "method": {"name": "r²SCAN, with Bader's analysis of the density", "program": "our DFT code", "known_error": "In our tests on over 100 crystals, our DFT code's and VASP's mean charges of an element differed by 0.01 e in the median, and by about 0.3 e at most, in perchlorates, where our DFT code's match a calculation with all the electrons."}, "notes": ["Sites are numbered by element in the order of the structure's list, and are given only where an element's atoms differ by 0.05 e or more.", "A Bader charge is not an oxidation state: in a salt it's usually smaller, and in an alloy it also counts how the atoms share the space.", "Our own script averages the atoms' charges, and gives any maximum of the density on a bond between two like atoms of a non-metal or metalloid to those atoms.", "Electrons between the atoms, as in an electride, count as an atom's unless the density has a maximum there."], "values": {"mean_charges_e": {"La": 0.92, "Ru": -1.91, "Pd": -1.72}, "charges_of_unlike_sites_e": {"La1": 0.95, "La2": 0.92, "La3": 0.9}, "mean_basin_volumes_Å3": {"La": 30.8, "Ru": 32.3, "Pd": 34.0}}, "structure": {"cell": {"a": 12.039, "b": 4.336, "c": 11.413, "beta": 107.8}, "sites": [["La", "4i", 0.0082, 0, 0.2603], ["La", "4i", 0.325, 0, 0.9033], ["La", "4i", 0.3324, 0, 0.4166], ["Ru", "4i", 0.3281, 0, 0.6757], ["Pd", "2a", 0, 0, 0]], "relaxed_in": "r²SCAN", "starting_structure": "a calculated one from the Alexandria database"}, "ground_state": {"method": "r²SCAN", "program": "our DFT code", "energy_above_hull_meV_per_atom": 47, "magnetic_order": "none", "kind_of_order_is_decided_in_this_method": false}, "run_times": {"this_property": ["Our DFT code, r²SCAN single point with Bader charges (9 atoms, 384 k-points): 17 s on 16 vCPUs (AMD EPYC)."]}}